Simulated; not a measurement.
{"material": "amorphous Si₀.₉Al₀.₁O₁.₄₂N₀.₃₅ on Si₃Ge", "family": "amorphous insulators on silicon, germanium and other cubic channels", "design": {"channel": "Si3Ge", "host": "Si", "guest": "Al", "share": 0.1, "nitrogen": 0.2}, "what": "one periodic stack of amorphous Si₀.₉Al₀.₁O₁.₄₂N₀.₃₅ and Si₃Ge(001), with two interfaces", "formula": "Al5Ge24N21O82Si109", "method": "A stack is periodic, with two abrupt interfaces on Si₃Ge(001), and has no native oxide, interlayer, hydrogen or fixed charge. The insulator has just enough extra anions to take the electrons of the faces' cut bonds. The channel is an unstrained, ordered cell of eight atoms, and not a random alloy. The insulator was melted and quenched between the faces by the learned potential PET-MAD, with every mass set to 25 u, under restraints that keep the channel whole, its back bonds free of anions, the anions apart and the film unpolarised. Then r²SCAN relaxed it for up to about eight steps at one k-point, with the channel's inner planes held, and lined up the two sides by the potentials at their atoms. The insulator's edges are medians over 6 cells of the glass alone, which PET-MAD quenched and r²SCAN relaxed. They are from PBE0 with 1/ε∞ of exact exchange, in one snapshot of PET-MAD's zero-point and 300 K vibrations. The channel's edges are HSE06's at r²SCAN's lattice, with the valence edge raised as spin–orbit coupling raises r²SCAN's. The code is our DFT code, but for the channel's lattice and spin–orbit shift and the glass's ε∞, which are VASP's.", "check_against_measurements": {"summary": "This method failed its check, against internal photoemission from one group on 12 channels and photoemission from seven groups on silicon. Between channels, a change in the insulator's conduction edge over the channel's valence edge was 0.68 eV off (root mean square), where 0.5 was allowed and predicting no change gives 0.70. A change of insulator was 0.69 eV off for electrons, against 0.64, and 0.87 for holes, against 0.92. Without silica, both were about twice as far off as predicting no change. Against internal photoemission, the conduction edges of insulators other than silica lay 0.5 eV too low on silicon, on average, and 0.5 eV too high on germanium. Barriers for holes were 0.7 eV too high on average, and Al₂O₃'s and HfO₂'s on silicon 0.9 to 2.3 eV too high. Nine of the alloy channels weren't compared, SiGe among them. The channel's gap, which the barrier for electrons subtracts, is unchecked, as are the density, the permittivity and the bonds.", "properties": {}}, "caveats": ["The potential feels no long-range field, and it sets where the ions near the interface end up, and so the interface's dipole. Melting eight pairs again in r²SCAN moved their mean barriers by up to 0.7 eV, and the standard errors leave that out.", "A stack has a gap if r²SCAN gives it over 0.3 eV at its one k-point. The others are averaged in, and the mean is unsound if they are the majority.", "By our own rule, a cell is partly crystallised if its cations' strongest Bragg peak is over half a perfect crystal's. Glassy ones have 0.15 to 0.4 of it, and some lie between.", "The hybrid's gaps of these glasses can miss those of real films by about 2 eV either way. Silica's is 9.9 eV against a measured 8.9 (Afanas'ev and Stesmans, 2000)."], "against_photoemission": "This very pair wasn't compared. In the check's SiO₂ on Si, the insulator's conduction edge over the channel's valence edge is 0.11 eV below the median of 3 series of measurements (whose values span 0.2 eV), and the barrier for holes is 1.13 eV above the median of 5 series of measurements (whose values span 0.5 eV). Nitrogen moves the valence edge, and this design may miss by another amount.", "this_stack": {"electron_barrier_ev": null, "hole_barrier_ev": null, "r2scan_gap_at_one_k_point_ev": 0.049}, "mean_of_all_stacks": {"electron_barrier_ev": null, "hole_barrier_ev": null, "percent_with_a_gap": 40.0}, "partly_crystallised": false, "strongest_bragg_peak_of_the_cations": 0.203, "mean_atom_of_the_channel_faces": {"bonds_to_insulator_anions": 1.938, "bonds_to_insulator_cations": 0.062, "bonds_along_the_face": 0.0, "share_with_under_four_bonds": 0.062}, "largest_force_left_ev_angstrom": 0.143, "quench_ps": 13.8, "structure_from_learned_potential": {"lattice_angstrom": [[10.99, 0.0, 0.0], [0.0, 10.99, 0.0], [0.0, 0.0, 32.081]], "sites_fractional": [["Si", 0.0181, 0.0353, 0.427], ["Si", 0.2372, 0.2153, 0.4223], ["Si", 0.9803, 0.4813, 0.4245], ["Si", 0.2762, 0.7501, 0.4301], ["Si", 0.4619, 0.9694, 0.4433], ["Si", 0.7794, 0.2697, 0.4367], ["Si", 0.5288, 0.5223, 0.426], ["Si", 0.738, 0.7187, 0.4253], ["Ge", 0.127, 0.3694, 0.3853], ["Si", 0.3755, 0.0984, 0.3859], ["Ge", 0.1224, 0.8677, 0.3914], ["Si", 0.3851, 0.6261, 0.3834], ["Ge", 0.6238, 0.3595, 0.3901], ["Si", 0.8766, 0.1356, 0.3855], ["Ge", 0.6196, 0.879, 0.3938], ["Si", 0.8752, 0.6188, 0.3811], ["Si", 0.9994, 0.2521, 0.3411], ["Ge", 0.2438, 0.9893, 0.3421], ["Si", 0.0004, 0.7497, 0.3433], ["Ge", 0.2525, 0.5007, 0.3429], ["Si", 0.4955, 0.2392, 0.3453], ["Ge", 0.7478, 0.0006, 0.3458], ["Si", 0.5049, 0.7572, 0.3432], ["Ge", 0.7444, 0.4904, 0.3421], ["Si", 0.1236, 0.1264, 0.2998], ["Si", 0.3764, 0.3736, 0.2998], ["Si", 0.1236, 0.6264, 0.2998], ["Si", 0.3764, 0.8736, 0.2998], ["Si", 0.6236, 0.1264, 0.2998], ["Si", 0.8764, 0.3736, 0.2998], ["Si", 0.6236, 0.6264, 0.2998], ["Si", 0.8764, 0.8736, 0.2998], ["Si", 0.9986, 0.0014, 0.2579], ["Si", 0.2514, 0.2486, 0.2579], ["Si", 0.9986, 0.5014, 0.2579], ["Si", 0.2514, 0.7486, 0.2579], ["Si", 0.4986, 0.0014, 0.2579], ["Si", 0.7514, 0.2486, 0.2579], ["Si", 0.4986, 0.5014, 0.2579], ["Si", 0.7514, 0.7486, 0.2579], ["Ge", 0.1236, 0.3736, 0.2151], ["Si", 0.3764, 0.1264, 0.2151], ["Ge", 0.1236, 0.8736, 0.2151], ["Si", 0.3764, 0.6264, 0.2151], ["Ge", 0.6236, 0.3736, 0.2151], ["Si", 0.8764, 0.1264, 0.2151], ["Ge", 0.6236, 0.8736, 0.2151], ["Si", 0.8764, 0.6264, 0.2151], ["Si", 0.9986, 0.2486, 0.1713], ["Ge", 0.2514, 0.0014, 0.1713], ["Si", 0.9986, 0.7486, 0.1713], ["Ge", 0.2514, 0.5014, 0.1713], ["Si", 0.4986, 0.2486, 0.1713], ["Ge", 0.7514, 0.0014, 0.1713], ["Si", 0.4986, 0.7486, 0.1713], ["Ge", 0.7514, 0.5014, 0.1713], ["Si", 0.1236, 0.1264, 0.1285], ["Si", 0.3764, 0.3736, 0.1285], ["Si", 0.1236, 0.6264, 0.1285], ["Si", 0.3764, 0.8736, 0.1285], ["Si", 0.6236, 0.1264, 0.1285], ["Si", 0.8764, 0.3736, 0.1285], ["Si", 0.6236, 0.6264, 0.1285], ["Si", 0.8764, 0.8736, 0.1285], ["Si", 0.9852, 0.0108, 0.0876], ["Si", 0.2469, 0.2532, 0.0875], ["Si", 0.0001, 0.5028, 0.0848], ["Si", 0.2573, 0.7463, 0.0869], ["Si", 0.4936, 0.0014, 0.0865], ["Si", 0.7468, 0.2567, 0.0873], ["Si", 0.4976, 0.5042, 0.0846], ["Si", 0.7554, 0.7523, 0.0833], ["Ge", 0.1297, 0.3784, 0.0423], ["Si", 0.3713, 0.1327, 0.0453], ["Ge", 0.1306, 0.8912, 0.0537], ["Si", 0.3844, 0.6339, 0.0387], ["Ge", 0.6202, 0.3707, 0.041], ["Si", 0.861, 0.1373, 0.0427], ["Ge", 0.6151, 0.8768, 0.043], ["Si", 0.8986, 0.6376, 0.0385], ["Si", 0.0003, 0.2495, 0.0023], ["Ge", 0.2089, 0.0426, 0.003], ["Si", 0.0608, 0.7645, 0.0022], ["Ge", 0.2953, 0.4673, 0.9966], ["Si", 0.4929, 0.2373, 0.9983], ["Ge", 0.696, 0.0418, 0.0], ["Si", 0.5086, 0.7569, 0.9923], ["Ge", 0.7128, 0.551, 0.0058], ["O", 0.2393, 0.6945, 0.8176], ["Si", 0.6857, 0.9814, 0.8528], ["O", 0.6168, 0.2202, 0.7083], ["N", 0.7083, 0.6512, 0.6463], ["O", 0.5823, 0.9579, 0.8168], ["O", 0.5116, 0.5238, 0.6805], ["Si", 0.8713, 0.8748, 0.9437], ["Si", 0.4042, 0.533, 0.7141], ["O", 0.6381, 0.8795, 0.611], ["O", 0.9224, 0.3284, 0.9677], ["O", 0.2905, 0.8607, 0.537], ["O", 0.8686, 0.4856, 0.6099], ["O", 0.842, 0.2785, 0.8921], ["O", 0.2533, 0.8859, 0.6713], ["O", 0.2302, 0.9761, 0.9529], ["Si", 0.9082, 0.2265, 0.7899], ["Si", 0.7422, 0.8027, 0.6357], ["Si", 0.2277, 0.3865, 0.6063], ["Si", 0.53, 0.1046, 0.6995], ["O", 0.4154, 0.0914, 0.8913], ["O", 0.395, 0.9382, 0.6029], ["O", 0.9389, 0.7117, 0.8629], ["O", 0.0263, 0.9354, 0.657], ["O", 0.7673, 0.8827, 0.6777], ["Si", 0.8588, 0.608, 0.6393], ["Si", 0.2118, 0.4037, 0.9043], ["O", 0.5607, 0.0751, 0.568], ["Si", 0.2235, 0.814, 0.8488], ["Si", 0.5972, 0.5437, 0.6397], ["O", 0.4173, 0.412, 0.7439], ["O", 0.7141, 0.1259, 0.8508], ["O", 0.2594, 0.4406, 0.5006], ["O", 0.1991, 0.7475, 0.9791], ["O", 0.7756, 0.2792, 0.5755], ["Si", 0.0378, 0.81, 0.6295], ["O", 0.0602, 0.4521, 0.7303], ["O", 0.187, 0.0725, 0.6177], ["Si", 0.3508, 0.3283, 0.7791], ["O", 0.1345, 0.8533, 0.5935], ["O", 0.8677, 0.1821, 0.7422], ["O", 0.0166, 0.3245, 0.7937], ["Si", 0.3403, 0.7625, 0.5047], ["Si", 0.9068, 0.9868, 0.5151], ["O", 0.8682, 0.6368, 0.5299], ["O", 0.0951, 0.1476, 0.9849], ["O", 0.3315, 0.2701, 0.4554], ["O", 0.8715, 0.385, 0.4355], ["O", 0.1431, 0.4429, 0.6415], ["Si", 0.1256, 0.0451, 0.8177], ["O", 0.3089, 0.4885, 0.5826], ["O", 0.9919, 0.8589, 0.5185], ["O", 0.5237, 0.5774, 0.5985], ["Si", 0.9472, 0.8624, 0.858], ["O", 0.9107, 0.121, 0.5368], ["O", 0.9744, 0.0948, 0.8024], ["Si", 0.8658, 0.7763, 0.5121], ["Si", 0.492, 0.7724, 0.732], ["N", 0.2306, 0.2655, 0.7523], ["O", 0.8775, 0.5024, 0.908], ["Si", 0.3894, 0.6104, 0.5825], ["Si", 0.2936, 0.7376, 0.6659], ["O", 0.1515, 0.2905, 0.576], ["Si", 0.1611, 0.9986, 0.6601], ["O", 0.4637, 0.2929, 0.5213], ["O", 0.2277, 0.4513, 0.793], ["Al", 0.506, 0.0085, 0.9263], ["Si", 0.7678, 0.4493, 0.7837], ["N", 0.2419, 0.5075, 0.945], ["N", 0.3297, 0.319, 0.8906], ["O", 0.7721, 0.9707, 0.9579], ["O", 0.879, 0.549, 0.7758], ["O", 0.4679, 0.4712, 0.4678], ["O", 0.6143, 0.3477, 0.871], ["N", 0.8938, 0.754, 0.6199], ["N", 0.0308, 0.5306, 0.4711], ["O", 0.7919, 0.4089, 0.7317], ["Si", 0.7067, 0.8988, 0.7228], ["O", 0.7662, 0.2395, 0.487], ["Si", 0.2845, 0.8506, 0.5874], ["O", 0.3491, 0.8905, 0.8399], ["O", 0.4003, 0.3427, 0.981], ["N", 0.2353, 0.6798, 0.4766], ["O", 0.9509, 0.9211, 0.9046], ["N", 0.3851, 0.8373, 0.4581], ["Si", 0.9143, 0.6453, 0.9076], ["O", 0.8226, 0.7359, 0.9329], ["O", 0.9176, 0.3844, 0.5265], ["O", 0.814, 0.9092, 0.8411], ["Si", 0.247, 0.1786, 0.5891], ["N", 0.9382, 0.5772, 0.6837], ["O", 0.8361, 0.2802, 0.6571], ["O", 0.0749, 0.3435, 0.9082], ["N", 0.4357, 0.8501, 0.9567], ["O", 0.4244, 0.8595, 0.7647], ["O", 0.636, 0.6178, 0.4402], ["O", 0.3129, 0.12, 0.5501], ["O", 0.4382, 0.7683, 0.6864], ["O", 0.5293, 0.0688, 0.6508], ["Si", 0.5194, 0.5961, 0.803], ["O", 0.6576, 0.4112, 0.6329], ["O", 0.4904, 0.0533, 0.4824], ["Si", 0.2823, 0.8391, 0.9466], ["Si", 0.1275, 0.369, 0.7659], ["Si", 0.9161, 0.5076, 0.7279], ["Al", 0.4618, 0.3692, 0.8581], ["Si", 0.9406, 0.0143, 0.7429], ["O", 0.1664, 0.0981, 0.6967], ["O", 0.9688, 0.8605, 0.9811], ["Si", 0.2531, 0.1187, 0.7362], ["N", 0.3255, 0.7183, 0.6128], ["O", 0.3959, 0.114, 0.722], ["N", 0.4104, 0.2531, 0.8185], ["N", 0.1889, 0.1345, 0.8509], ["O", 0.4102, 0.6635, 0.5346], ["Si", 0.1803, 0.6256, 0.9163], ["O", 0.9261, 0.0162, 0.4658], ["Si", 0.5329, 0.9907, 0.6073], ["O", 0.0938, 0.5616, 0.5416], ["N", 0.5661, 0.1204, 0.9712], ["N", 0.1812, 0.5306, 0.8727], ["O", 0.5954, 0.992, 0.7233], ["Si", 0.9626, 0.5233, 0.5204], ["Si", 0.1678, 0.5532, 0.4963], ["O", 0.4659, 0.6291, 0.7529], ["Si", 0.7887, 0.3595, 0.6179], ["N", 0.2758, 0.6004, 0.6965], ["O", 0.5338, 0.7307, 0.8217], ["N", 0.605, 0.6413, 0.9817], ["N", 0.7907, 0.3163, 0.8103], ["O", 0.786, 0.9, 0.5264], ["N", 0.2366, 0.766, 0.9008], ["Al", 0.1171, 0.5561, 0.677], ["O", 0.6393, 0.7727, 0.7363], ["O", 0.0408, 0.6471, 0.9341], ["Si", 0.3258, 0.1804, 0.8638], ["O", 0.6441, 0.5186, 0.7956], ["Al", 0.7667, 0.2618, 0.7048], ["O", 0.812, 0.9437, 0.7542], ["Si", 0.7309, 0.2693, 0.8585], ["Si", 0.3834, 0.3672, 0.4894], ["Si", 0.8433, 0.2558, 0.5314], ["O", 0.2024, 0.0301, 0.7731], ["Si", 0.9325, 0.3649, 0.918], ["O", 0.8235, 0.7578, 0.464], ["Al", 0.4612, 0.1337, 0.5304], ["Si", 0.2673, 0.5547, 0.8307], ["N", 0.0893, 0.8956, 0.8353], ["O", 0.3216, 0.2746, 0.6206], ["Si", 0.471, 0.8647, 0.8129], ["N", 0.42, 0.5177, 0.832], ["O", 0.6227, 0.9449, 0.8959], ["O", 0.1299, 0.1261, 0.4417], ["O", 0.12, 0.7079, 0.655]]}, "structure_after_r2scan": {"lattice_angstrom": [[10.99, 0.0, 0.0], [0.0, 10.99, 0.0], [0.0, 0.0, 32.081]], "sites_fractional": [["Si", 0.0175, 0.0353, 0.4271], ["Si", 0.2361, 0.2146, 0.4225], ["Si", 0.9794, 0.4803, 0.4247], ["Si", 0.2737, 0.7489, 0.4307], ["Si", 0.46, 0.9683, 0.4434], ["Si", 0.7787, 0.2696, 0.4357], ["Si", 0.5264, 0.5228, 0.4262], ["Si", 0.7393, 0.7153, 0.4249], ["Ge", 0.1277, 0.3702, 0.3853], ["Si", 0.3751, 0.0978, 0.3858], ["Ge", 0.1206, 0.8664, 0.3924], ["Si", 0.3829, 0.6265, 0.3839], ["Ge", 0.6213, 0.3592, 0.3903], ["Si", 0.8759, 0.1345, 0.3855], ["Ge", 0.6206, 0.8781, 0.394], ["Si", 0.876, 0.6173, 0.3803], ["Si", 0.9988, 0.2522, 0.3416], ["Ge", 0.2425, 0.9885, 0.3426], ["Si", 0.0002, 0.75, 0.3432], ["Ge", 0.253, 0.5012, 0.3426], ["Si", 0.4945, 0.2389, 0.3451], ["Ge", 0.7477, 0.0004, 0.3455], ["Si", 0.5037, 0.7565, 0.3437], ["Ge", 0.7432, 0.4894, 0.3423], ["Si", 0.1236, 0.1264, 0.2998], ["Si", 0.3764, 0.3736, 0.2998], ["Si", 0.1236, 0.6264, 0.2998], ["Si", 0.3764, 0.8736, 0.2998], ["Si", 0.6236, 0.1264, 0.2998], ["Si", 0.8764, 0.3736, 0.2998], ["Si", 0.6236, 0.6264, 0.2998], ["Si", 0.8764, 0.8736, 0.2998], ["Si", 0.9986, 0.0014, 0.2579], ["Si", 0.2514, 0.2486, 0.2579], ["Si", 0.9986, 0.5014, 0.2579], ["Si", 0.2514, 0.7486, 0.2579], ["Si", 0.4986, 0.0014, 0.2579], ["Si", 0.7514, 0.2486, 0.2579], ["Si", 0.4986, 0.5014, 0.2579], ["Si", 0.7514, 0.7486, 0.2579], ["Ge", 0.1236, 0.3736, 0.2151], ["Si", 0.3764, 0.1264, 0.2151], ["Ge", 0.1236, 0.8736, 0.2151], ["Si", 0.3764, 0.6264, 0.2151], ["Ge", 0.6236, 0.3736, 0.2151], ["Si", 0.8764, 0.1264, 0.2151], ["Ge", 0.6236, 0.8736, 0.2151], ["Si", 0.8764, 0.6264, 0.2151], ["Si", 0.9986, 0.2486, 0.1713], ["Ge", 0.2514, 0.0014, 0.1713], ["Si", 0.9986, 0.7486, 0.1713], ["Ge", 0.2514, 0.5014, 0.1713], ["Si", 0.4986, 0.2486, 0.1713], ["Ge", 0.7514, 0.0014, 0.1713], ["Si", 0.4986, 0.7486, 0.1713], ["Ge", 0.7514, 0.5014, 0.1713], ["Si", 0.1236, 0.1264, 0.1285], ["Si", 0.3764, 0.3736, 0.1285], ["Si", 0.1236, 0.6264, 0.1285], ["Si", 0.3764, 0.8736, 0.1285], ["Si", 0.6236, 0.1264, 0.1285], ["Si", 0.8764, 0.3736, 0.1285], ["Si", 0.6236, 0.6264, 0.1285], ["Si", 0.8764, 0.8736, 0.1285], ["Si", 0.9859, 0.0094, 0.0876], ["Si", 0.2469, 0.2525, 0.0875], ["Si", 0.0009, 0.5024, 0.0849], ["Si", 0.2575, 0.7466, 0.0871], ["Si", 0.4938, 0.0005, 0.0866], ["Si", 0.7471, 0.2561, 0.0873], ["Si", 0.4984, 0.5039, 0.0847], ["Si", 0.7562, 0.7524, 0.083], ["Ge", 0.1291, 0.3774, 0.0421], ["Si", 0.3709, 0.1307, 0.0457], ["Ge", 0.131, 0.8898, 0.0533], ["Si", 0.3842, 0.6328, 0.0389], ["Ge", 0.621, 0.3699, 0.041], ["Si", 0.8612, 0.1354, 0.043], ["Ge", 0.6159, 0.8768, 0.0426], ["Si", 0.9007, 0.6371, 0.0382], ["Si", 0.0004, 0.2466, 0.0028], ["Ge", 0.2099, 0.0411, 0.0029], ["Si", 0.0606, 0.7639, 0.0015], ["Ge", 0.2956, 0.4659, 0.9974], ["Si", 0.4923, 0.2363, 0.9992], ["Ge", 0.6963, 0.0433, 0.9999], ["Si", 0.5083, 0.7555, 0.9919], ["Ge", 0.7141, 0.5506, 0.0064], ["O", 0.2366, 0.6911, 0.8176], ["Si", 0.6864, 0.9781, 0.8529], ["O", 0.6169, 0.2132, 0.7084], ["N", 0.7055, 0.6474, 0.6455], ["O", 0.5821, 0.9552, 0.8172], ["O", 0.5083, 0.5218, 0.6806], ["Si", 0.8725, 0.8756, 0.9436], ["Si", 0.4008, 0.5312, 0.7143], ["O", 0.6372, 0.8777, 0.611], ["O", 0.9208, 0.3233, 0.9679], ["O", 0.291, 0.86, 0.5371], ["O", 0.8655, 0.4814, 0.6093], ["O", 0.8431, 0.2788, 0.8913], ["O", 0.2503, 0.8843, 0.671], ["O", 0.2302, 0.9745, 0.9529], ["Si", 0.9049, 0.2206, 0.7893], ["Si", 0.7406, 0.7987, 0.6354], ["Si", 0.2224, 0.3852, 0.6059], ["Si", 0.5276, 0.1005, 0.6985], ["O", 0.4133, 0.0889, 0.8912], ["O", 0.3937, 0.9361, 0.6032], ["O", 0.9413, 0.709, 0.8639], ["O", 0.0232, 0.9335, 0.656], ["O", 0.7675, 0.8773, 0.6776], ["Si", 0.8561, 0.604, 0.6388], ["Si", 0.2123, 0.4019, 0.9049], ["O", 0.559, 0.07, 0.5668], ["Si", 0.223, 0.8108, 0.8488], ["Si", 0.5941, 0.54, 0.6399], ["O", 0.4137, 0.4102, 0.7439], ["O", 0.7203, 0.1216, 0.8504], ["O", 0.2568, 0.4398, 0.5006], ["O", 0.2002, 0.7468, 0.9795], ["O", 0.7686, 0.279, 0.5744], ["Si", 0.0356, 0.8075, 0.6291], ["O", 0.0596, 0.4513, 0.73], ["O", 0.1841, 0.0709, 0.6176], ["Si", 0.349, 0.3239, 0.7788], ["O", 0.1331, 0.8497, 0.5931], ["O", 0.8655, 0.1753, 0.7416], ["O", 0.013, 0.319, 0.7916], ["Si", 0.3388, 0.7607, 0.5051], ["Si", 0.9004, 0.9847, 0.5146], ["O", 0.8632, 0.6343, 0.5297], ["O", 0.0967, 0.1466, 0.9851], ["O", 0.3302, 0.2709, 0.4551], ["O", 0.8705, 0.3846, 0.4347], ["O", 0.1388, 0.441, 0.6414], ["Si", 0.1261, 0.0412, 0.8175], ["O", 0.3038, 0.4866, 0.5819], ["O", 0.9864, 0.858, 0.5194], ["O", 0.5199, 0.5707, 0.5984], ["Si", 0.9469, 0.8593, 0.8578], ["O", 0.903, 0.1185, 0.5364], ["O", 0.973, 0.0891, 0.8014], ["Si", 0.8627, 0.7735, 0.5118], ["Si", 0.4896, 0.7706, 0.7319], ["N", 0.2289, 0.2629, 0.7518], ["O", 0.8799, 0.5012, 0.9093], ["Si", 0.3864, 0.6073, 0.5828], ["Si", 0.2897, 0.7352, 0.666], ["O", 0.147, 0.2885, 0.5755], ["Si", 0.1574, 0.9965, 0.6599], ["O", 0.4612, 0.2913, 0.5214], ["O", 0.2227, 0.4483, 0.7936], ["Al", 0.5052, 0.0086, 0.9263], ["Si", 0.7651, 0.4448, 0.7828], ["N", 0.2434, 0.5059, 0.9455], ["N", 0.3285, 0.3169, 0.8901], ["O", 0.774, 0.9713, 0.9582], ["O", 0.8753, 0.5456, 0.775], ["O", 0.4666, 0.4701, 0.468], ["O", 0.6133, 0.3427, 0.8703], ["N", 0.8917, 0.7501, 0.6193], ["N", 0.0281, 0.53, 0.4713], ["O", 0.7918, 0.4025, 0.7308], ["Si", 0.7038, 0.8936, 0.7222], ["O", 0.7624, 0.2389, 0.4859], ["Si", 0.2832, 0.8486, 0.5877], ["O", 0.3494, 0.8862, 0.8402], ["O", 0.3994, 0.3416, 0.9817], ["N", 0.2329, 0.6786, 0.4771], ["O", 0.9486, 0.9218, 0.9037], ["N", 0.3828, 0.8363, 0.4581], ["Si", 0.916, 0.644, 0.9089], ["O", 0.8244, 0.7358, 0.9337], ["O", 0.9136, 0.3822, 0.5257], ["O", 0.8127, 0.9028, 0.8406], ["Si", 0.2432, 0.1775, 0.5892], ["N", 0.9353, 0.5739, 0.6833], ["O", 0.8341, 0.2735, 0.6558], ["O", 0.0758, 0.3415, 0.9096], ["N", 0.4358, 0.849, 0.9564], ["O", 0.4239, 0.8573, 0.765], ["O", 0.6351, 0.6174, 0.4398], ["O", 0.3101, 0.1192, 0.5502], ["O", 0.4339, 0.7662, 0.6866], ["O", 0.5281, 0.0701, 0.6494], ["Si", 0.5168, 0.5927, 0.8025], ["O", 0.6553, 0.4074, 0.6337], ["O", 0.4875, 0.0533, 0.4821], ["Si", 0.2824, 0.8378, 0.9466], ["Si", 0.1257, 0.3662, 0.7654], ["Si", 0.9142, 0.5037, 0.7273], ["Al", 0.4603, 0.3658, 0.8576], ["Si", 0.9363, 0.0066, 0.7441], ["O", 0.1619, 0.0953, 0.6967], ["O", 0.9733, 0.8632, 0.9798], ["Si", 0.2513, 0.1161, 0.7356], ["N", 0.3235, 0.7162, 0.6128], ["O", 0.3932, 0.1114, 0.7206], ["N", 0.4085, 0.2498, 0.8183], ["N", 0.1865, 0.1327, 0.8506], ["O", 0.4076, 0.661, 0.5348], ["Si", 0.1812, 0.6236, 0.917], ["O", 0.925, 0.0146, 0.4656], ["Si", 0.5317, 0.9882, 0.6069], ["O", 0.0897, 0.5597, 0.5421], ["N", 0.5651, 0.1199, 0.9713], ["N", 0.1806, 0.5285, 0.8734], ["O", 0.5892, 0.983, 0.7207], ["Si", 0.9589, 0.5214, 0.5206], ["Si", 0.1648, 0.5521, 0.4969], ["O", 0.4622, 0.6272, 0.7528], ["Si", 0.7852, 0.3559, 0.6176], ["N", 0.2721, 0.5986, 0.6966], ["O", 0.5346, 0.727, 0.8212], ["N", 0.6065, 0.6409, 0.9823], ["N", 0.7884, 0.3121, 0.8094], ["O", 0.7789, 0.8966, 0.5239], ["N", 0.2356, 0.7644, 0.9009], ["Al", 0.1138, 0.5539, 0.6773], ["O", 0.6373, 0.767, 0.7356], ["O", 0.042, 0.6465, 0.9357], ["Si", 0.3238, 0.1779, 0.8635], ["O", 0.641, 0.5144, 0.794], ["Al", 0.7661, 0.2553, 0.7038], ["O", 0.8043, 0.9428, 0.7546], ["Si", 0.7312, 0.266, 0.8581], ["Si", 0.3812, 0.3669, 0.4898], ["Si", 0.8378, 0.2545, 0.5308], ["O", 0.2036, 0.0275, 0.773], ["Si", 0.933, 0.3624, 0.9186], ["O", 0.8274, 0.7533, 0.4629], ["Al", 0.458, 0.1322, 0.5305], ["Si", 0.265, 0.5515, 0.831], ["N", 0.089, 0.8923, 0.8349], ["O", 0.317, 0.2742, 0.6204], ["Si", 0.4712, 0.8613, 0.813], ["N", 0.4173, 0.5146, 0.8314], ["O", 0.6232, 0.9447, 0.8963], ["O", 0.1284, 0.1269, 0.4418], ["O", 0.1174, 0.7061, 0.6552]]}, "definitions": "The barrier for holes is the channel's valence edge less the insulator's, and that for electrons is the insulator's conduction edge less the channel's. By our own rule, the glass's valence edge passes over one filled level for every 20 anions, which in oxides usually puts it 0.2 to 0.7 eV under the highest, and with nitrogen can put it further. Its conduction edge passes over up to as many empty levels that are spread over fewer than ten atoms.", "notes_on_the_results": {"why_null": "Most of this design's stacks have no gap, so charge can cross their interfaces and pin the line-up. The mean barriers are left null, as are those of each stack with no gap."}, "run_times": ["r²SCAN and HSE06 on the channel's crystal in our DFT code (8 atoms): 120 s on 16 vCPUs (Intel Xeon).", "melt, quench and vibrations of the glass with PET-MAD, 6 runs (119 atoms): 1,418 to 2,712 s each on 4 vCPUs (AMD EPYC, Intel Xeon).", "r²SCAN relaxation of the glass in our DFT code, 6 runs (119 atoms): 96 to 355 s each on 16 vCPUs (AMD EPYC, Intel Xeon).", "levels of the glass in our DFT code, once with HSE06 and twice with dielectric-dependent PBE0, 6 runs (119 atoms): 161 to 348 s each on 16 vCPUs (AMD EPYC, Intel Xeon).", "melt and quench of the insulator on the channel with PET-MAD, 10 runs (241 atoms): 651 to 1,617 s each on 16 vCPUs (AMD EPYC, Intel Xeon).", "r²SCAN relaxation of the stack in our DFT code, 10 runs (241 atoms): 133 to 693 s each on 16 vCPUs (Intel Xeon)."]}